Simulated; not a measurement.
{"formula": "Ba2Au3Al", "space_group": "Pmm2", "property": "optical response and colour of a metal", "method": {"name": "r²SCAN", "program": "dft", "known_error": "In our tests on 21 metals, its reflectance near 633 nm missed the measured one by 4 percentage points in the median, but by 19 to 28 in copper, TiN and AuAl₂, and in an earlier test by 38 in VN."}, "notes": ["The spectrum is that of independent particles, without local fields or spin–orbit coupling. The free electrons' damping isn't calculated, but taken as 0.1 eV. The transitions between bands are smeared by 0.1 eV, and their lifetimes, which would smooth peaks and dips, are left out.", "A reflectance is a flat surface's at normal incidence, and the colour is that of its mirror reflection in daylight. They and ε are means over polarisations. The film is free-standing and has that mean ε, and the sunlight is AM1.5G. The sphere is far smaller than the wavelength, and a value for a range is a mean over photon energy.", "r²SCAN puts the filled d bands of Au too high, so any transitions from them begin too low, in a true metal by some tenths of an eV.", "The lowest plasmon is taken as the first energy at which ε₁ rises through zero with an ε₂ under 2, or under 5 if that zero is sharp. The strongest peak of energy loss can lie far higher."], "values": {"unscreened_plasma_energy_of_free_electrons_eV": 3.86, "least_unscreened_plasma_energy_over_polarisations_eV": 3.23, "polarisation_of_plasmon_and_onset": "along c", "lowest_plasmon_eV": 7.67, "interband_onset_eV": null, "reflectance_percent": {"450 nm": 44, "550 nm": 47, "633 nm": 50, "650 nm": 52}, "permittivity_at_633_nm": {"ε1": -5.0, "ε2": 9.4}, "interband_ε2": {"0.5 eV": 69, "0.75 eV": 37, "1 eV": 24, "1.25 eV": 22, "1.5 eV": 15, "2 eV": 9.1, "3 eV": 5.3, "5 eV": 6.0}, "plasmonic_quality_−ε1/ε2_at_633_nm": 0.54, "colour_CIELAB": {"L*": 74, "a*": 1, "b*": 4, "C*": 4}, "sunlight_absorbed_by_an_opaque_piece_percent": 42, "daylight_through_a_10_nm_film_percent": 45, "width_of_hyperbolic_range_eV": 0.0, "absorption_of_a_small_sphere_in_water_um2_per_um3": {"400 to 700 nm": 30, "700 to 1350 nm": 9.4}, "mean_interband_ε2_from_800_to_2500_nm": 30}, "structure": {"cell": {"a": 4.427, "b": 4.705, "c": 8.2}, "sites": [["Ba", "1a", 0, 0, 0], ["Ba", "1b", 0, 0.5, 0.471], ["Au", "1c", 0.5, 0, 0.3264], ["Au", "1c", 0.5, 0, 0.6764], ["Au", "1d", 0.5, 0.5, 0.1193], ["Al", "1d", 0.5, 0.5, 0.8054]], "relaxed_in": "r²SCAN", "starting_structure": "a calculated one from the Alexandria database"}, "ground_state": {"method": "r²SCAN", "program": "dft", "energy_above_hull_meV_per_atom": 43, "magnetic_order": "none"}, "notes_on_the_results": {"notes": ["The free electrons' plasma energy is 3.86 eV (3.2 along a, 3.8 along b and 4.4 along c). The plasmon is given for light polarised along c, where the crystal conducts best. That polarisation's ε₁ first rises through zero at 3.56 eV, but with an ε₂ of 3.9 that is too damped to count as a plasmon. With such a loss a zero counts only if its width is under a fifth of its energy, and this one's width is 1.19 eV. The lowest zero that is sharp, or has little loss, is the plasmon at 7.67 eV. By axis, the lowest plasmons are: none under 8 eV (a zero at 1.98 eV is too damped) along a, 7.60 eV (a zero at 3.58 eV is too damped) along b and 7.67 eV (a zero at 3.56 eV is too damped) along c.", "Up to 8 eV, the mean ε₂ of the transitions between bands has a local peak of 6.1 at 5.2 eV. For light polarised along c, the ε₂ of the transitions between bands is already over 1 at 0.3 eV, the lowest energy that is looked at, so no onset is given. A clear window, in which it stays under 1 just above the plasmon, is looked for only where the plasmon lies under 5 eV.", "At 633 nm, by axis, ε is −0.19 + 4.1i along a, −7.5 + 13i along b and −7.5 + 11i along c. Depending on the polarisation, it reflects 29% along a, 61% along b and 62% along c, a contrast of 32 points by the unrounded values.", "Between 0.5 and 5 eV, a small sphere of it in water absorbs with its most prominent peak at 3.28 eV, where its cross-section for each volume is 59 μm² per μm³ and ε is −2.0 + 4.0i for the polarisation that absorbs most. The sphere's plasmon needs ε₁ near −3.5 and a small ε₂.", "From 1.98 eV to 3.58 eV, ε₁ is negative for one polarisation and positive for another, and that is the widest of several such stretches. But to count as hyperbolic it has to be larger in size than ε₂ in both, and no such range is 0.05 eV wide. Within that stretch it comes nearest at 2.28 eV, where ε is 2.6 + 4.7i along a, −6.4 + 8.9i along b and −5.5 + 9.8i along c."]}, "run_times": {"this_property": ["r²SCAN single point with independent-particle optics (6 atoms, 336 k-points, 168-point k-mesh for the optics, 99 bands, k·p interpolation between the k-points): 73 s on 4 vCPUs (AMD EPYC)."]}}